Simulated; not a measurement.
{"formula": "Ba2La2MnW2O12", "space_group": "R-3m", "property": "orbital make-up of the electronic states", "method": {"name": "r²SCAN+U (U = 1.7 eV on Mn and 3 eV on W), with Löwdin's projections of the states", "program": "our DFT code", "known_error": "In our tests on eleven compounds of Cr to Ni, VASP's U, which acts on other orbitals than our DFT code's, gave the d states 1 to 9 points more of the valence edge, in one made the lowest empty state another band's, and moved the d states' centre up by up to 0.4 eV and the anion's p down by up to 0.6 in the five where those were compared, while another choice of orbitals often changes a share by 10 to 60% of itself."}, "notes": ["Our DFT code projects the states on free atoms' orbitals, made orthogonal by Löwdin's method, and our own script averages over energy, so counts and shares are approximate.", "A shell's centre is the mean energy of the middle 80% of its filled states, over all its element's atoms, and its marks are the means around their 10% and 90% points. Its count includes its share of the bonds, so a formally empty shell has one too.", "What a shell has below the lowest energy that is counted, as in the 2s bands of N, O and F, is left out, so its count can be short.", "Energies are from the valence-band top, and states are counted down to −12 eV, or −17 for Ba 5p. A shell may have gaps between its marks, so its centre is a mean and needn't be a level. Weight in a distant band can pull a mark far out, and the centre too.", "The U lowers the filled states of the shell that it acts on and raises the empty ones, so these figures depend on its size.", "The shares of the highest filled and the lowest empty state are means over any states that are degenerate with them. Those within 0.3 eV can differ, since a flatter band nearby can outweigh that state.", "The rest of the states lies in shells that aren't named, such as most elements' outer s, or in no orbital, as between the atoms. Most metals' empty p shells aren't projected on, so their neighbours' counts and shares take in part of that weight.", "The empty d shell of Ba is projected on for the shares, and not for the counts.", "The d shells of Ba and La are wide enough to take in part of the neighbours' states, so their weight in the filled states can be too high.", "The f shell of La is empty in the free atom, so its count is mixed in from other states, and its weight in the filled states depends much on the projection.", "r²SCAN puts the empty f levels of La too low, so their share of the lowest empty states can be too high.", "These states are calculated without spin–orbit coupling, which would split Ba 5p and W 5d.", "The remaining notes are on the crystal's structure and ground state.", "In our tests on oxides of divalent Mn or Ni, the gap in r²SCAN with a U was mostly too narrow, by up to 1.8 eV.", "r²SCAN+U can choose the wrong magnetic order, or give one to a crystal that really has none."], "values": {"filled_shells": {"Ba 5p": {"electrons_per_atom": 5.9, "centre_eV": -12.79, "lower_mark_eV": -13.1, "upper_mark_eV": -11.6}, "La 5d": {"electrons_per_atom": 1.1, "centre_eV": -4.52, "lower_mark_eV": -6.6, "upper_mark_eV": -2.6}, "La 4f": {"electrons_per_atom": 0.2, "centre_eV": -3.45, "lower_mark_eV": -5.8, "upper_mark_eV": -2.2}, "Mn 3d": {"electrons_per_atom": 5.1, "centre_eV": -2.47, "lower_mark_eV": -5.6, "upper_mark_eV": -0.1}, "W 5d": {"electrons_per_atom": 2.9, "centre_eV": -6.18, "lower_mark_eV": -6.8, "upper_mark_eV": -4.9}, "O 2p": {"electrons_per_atom": 4.9, "centre_eV": -4.19, "lower_mark_eV": -6.4, "upper_mark_eV": -2.4}}, "shares_within_0.3_eV_of_the_valence_band_top_percent": {"Mn 3d": 56, "O 2p": 33, "W 5d": 5, "the rest": 6}, "shares_within_0.3_eV_of_the_conduction_band_bottom_percent": {"W 5d": 54, "O 2p": 19, "La 5d": 8, "La 4f": 7, "Ba 5d": 5, "Mn 3d": 1, "the rest": 5}, "shares_of_the_highest_filled_state_percent": {"Mn 3d": 53, "O 2p": 38, "W 5d": 4, "the rest": 5}, "shares_of_the_lowest_empty_state_percent": {"W 5d": 56, "O 2p": 17, "La 5d": 9, "La 4f": 6, "Ba 5d": 3, "Mn 3d": 2, "the rest": 6}}, "structure": {"cell": {"a": 5.72, "c": 27.397}, "sites": [["Ba", "6c", 0, 0, 0.1335], ["La", "6c", 0, 0, 0.2942], ["Mn", "3a", 0, 0, 0], ["W", "6c", 0, 0, 0.4202], ["O", "18h", 0.1517, 0.8483, 0.6277], ["O", "18h", 0.1656, 0.8344, 0.4513]], "relaxed_in": "r²SCAN+U (U = 1.7 eV on Mn and 3 eV on W)", "starting_structure": "a calculated one from the Materials Project"}, "ground_state": {"method": "r²SCAN+U", "program": "our DFT code", "energy_above_hull_meV_per_atom": 41, "magnetic_order": "antiferromagnetic"}, "notes_on_the_results": {"notes": ["The highest energy at which Ba 5p holds most of the states is −12.47 eV, and the next band begins 5.10 eV above that."]}, "run_times": {"this_property": ["Our DFT code, r²SCAN+U single point with density of states, 2 runs (38 atoms, 45 k-points, 360-point k-mesh for the density of states, spin-polarised): 5.5 to 5.6 min each on 16 vCPUs.", "Of these, the runs added for the analysis of the shells used 89 vCPU-minutes.", "Of these, the runs added for the analysis of the band edges used 89 vCPU-minutes."]}}